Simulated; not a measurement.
{"formula": "K2AgZnBr5", "space_group": "Cmc2_1", "property": "electric field gradients and quadrupole couplings", "method": {"name": "r²SCAN+rVV10", "program": "dft", "known_error": "In our tests on 74 crystals, 83 quadrupole couplings of various elements lay typically 10% from the measured ones, and within 25% four times in five, though small ones can be far off."}, "notes": ["The gradients are for atoms at rest. Vzz is the tensor's principal value of largest size. A coupling is the size of eQVzz/h, for the isotope's tabulated quadrupole moment Q (Stone, IAEA, INDC(NDS)-0833, 2021). A site's number counts its element's sites in the structure's order.", "The remaining notes are on the crystal's structure and ground state.", "r²SCAN+rVV10 puts Cu's and Ag's filled d levels too high, so such a compound's gap is typically 1 to 2 eV too narrow, and can close."], "caution": "Some of these results are doubtful; see the notes after them.", "values": {"sites": {"K1": {"Vzz_1e21_V_per_m2": 1.21, "asymmetry": 0.16, "isotope": "39K", "quadrupole_coupling_size_MHz": 1.76, "highest_NQR_line_MHz": 0.883}, "K2": {"Vzz_1e21_V_per_m2": -0.41, "asymmetry": 0.98, "isotope": "39K", "quadrupole_coupling_size_MHz": 0.594, "highest_NQR_line_MHz": 0.342}, "Ag": {"Vzz_1e21_V_per_m2": 4.04, "asymmetry": 0.24}, "Zn": {"Vzz_1e21_V_per_m2": -1.55, "asymmetry": 0.29, "isotope": "67Zn", "quadrupole_coupling_size_MHz": 4.56, "highest_NQR_line_MHz": 1.35}, "Br1": {"Vzz_1e21_V_per_m2": 25.7, "asymmetry": 0.92, "Vzz_axis": "along a", "isotope": "79Br", "quadrupole_coupling_size_MHz": 192, "highest_NQR_line_MHz": 109}, "Br2": {"Vzz_1e21_V_per_m2": -10.7, "asymmetry": 0.37, "Vzz_axis": "at 87° to its shortest bond (to Ag)", "isotope": "79Br", "quadrupole_coupling_size_MHz": 79.5, "highest_NQR_line_MHz": 40.7}, "Br3": {"Vzz_1e21_V_per_m2": 17.8, "asymmetry": 0.09, "Vzz_axis": "towards a neighbouring Zn", "isotope": "79Br", "quadrupole_coupling_size_MHz": 133, "highest_NQR_line_MHz": 66.6}, "Br4": {"Vzz_1e21_V_per_m2": 11.9, "asymmetry": 0.49, "Vzz_axis": "towards a neighbouring Ag", "isotope": "79Br", "quadrupole_coupling_size_MHz": 88.7, "highest_NQR_line_MHz": 46.1}, "Br5": {"Vzz_1e21_V_per_m2": 22.6, "asymmetry": 0.06, "Vzz_axis": "towards a neighbouring Zn", "isotope": "79Br", "quadrupole_coupling_size_MHz": 168, "highest_NQR_line_MHz": 84.3}}}, "structure": {"cell": {"a": 4.133, "b": 19.179, "c": 13.191}, "sites": [["K", "4a", 0, 0.1272, 0], ["K", "4a", 0, 0.1297, 0.3685], ["Ag", "4a", 0, 0.2257, 0.7145], ["Zn", "4a", 0, 0.4329, 0.1133], ["Br", "4a", 0, 0.0433, 0.7103], ["Br", "4a", 0, 0.2992, 0.3479], ["Br", "4a", 0, 0.3124, 0.0596], ["Br", "4a", 0, 0.3644, 0.6847], ["Br", "4a", 0, 0.4951, 0.9559]], "relaxed_in": "r²SCAN+rVV10", "starting_structure": "a calculated one from the Alexandria database"}, "ground_state": {"method": "r²SCAN+rVV10", "program": "dft", "energy_above_hull_meV_per_atom": 24, "magnetic_order": "none"}, "notes_on_the_results": {"notes": ["By Löwdin's projections, Br1's p orbital along the axis of Vzz holds 1.76 electrons, and the two across it 1.91 each on average; Br3's p orbital along the axis of Vzz holds 1.79 electrons, and the two across it 1.91 each on average; Br5's p orbital along the axis of Vzz holds 1.79 electrons, and the two across it 1.94 each on average. These counts move charge from anions to cations, so they compare only between sites with like neighbours, and to about 0.03 electron. In our tests an imbalance of under 0.2 electron followed the gradient poorly.", "Where the asymmetry is near 1, Vzz's sign and axis say little."]}, "run_times": {"this_property": ["r²SCAN+rVV10 single point with electric field gradients (18 atoms, 80 k-points): 28 s on 16 vCPUs (Intel Xeon).", "r²SCAN+rVV10 single point (18 atoms, 80 k-points): 36 s on 16 vCPUs (Intel Xeon).", "Together these used 17 vCPU-minutes."]}}